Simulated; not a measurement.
{"formula": "Li10B14O25Cl2", "space_group": "F23", "property": "shifts of the vibrations at Γ with pressure", "method": {"name": "harmonic modes at Γ, from force constants by perturbation theory in r²SCAN, in cells with 2% less and more volume, with the shape and atoms relaxed", "program": "The DFT code, with our own scripts for the modes and their slopes", "known_error": "In our tests on 14 insulators without moments, half of 62 measured slopes, all under 10 cm⁻¹ per GPa, were met within 0.4, and nine in ten within 1.1."}, "notes": ["A Grüneisen parameter is −d ln ν/d ln V, and a slope is that times the frequency over the bulk modulus, both at zero pressure and 0 K.", "In our tests, two codes' Grüneisen parameters differed by up to 0.15 for lines above 170 cm⁻¹, and mostly by up to 0.4 for those from 90 to 150, and none under 90 was compared. For a line near 90 cm⁻¹ that pressure softens fast, they were −5.9 and −4.4.", "Polar modes are taken at their transverse frequencies.", "The remaining notes are on the crystal's structure and ground state.", "The gap in r²SCAN is typically 20 to 30% too narrow, by our tests."], "structure": {"cell": {"a": 12.093}, "sites": [["Li", "16e", 0.1153, 0.1153, 0.1153], ["Li", "24f", 0.2929, 0, 0], ["B", "16e", 0.3309, 0.3309, 0.3309], ["B", "16e", 0.8507, 0.8507, 0.8507], ["B", "24g", 0.5007, 0.25, 0.25], ["O", "4c", 0.25, 0.25, 0.25], ["O", "48h", 0.0677, 0.1507, 0.7719], ["O", "48h", 0.0702, 0.2316, 0.3477], ["Cl", "4a", 0, 0, 0], ["Cl", "4b", 0.5, 0.5, 0.5]], "relaxed_in": "r²SCAN", "starting_structure": "a calculated one from the Materials Project"}, "values": {"highest_mode_slope_cm-1_per_GPa": 6.7, "highest_mode_gruneisen_parameter": 0.52, "least_gruneisen_parameter_of_modes_from_50_cm-1": 0.05, "modes": [{"frequency_cm-1": 130, "symmetry": "T", "allowed_in": "Raman and infrared", "gruneisen_parameter": 1.4, "slope_cm-1_per_GPa": 1.7, "kinetic_energy_and_motion": "Cl 58%, O 31%"}, {"frequency_cm-1": 157, "symmetry": "T", "allowed_in": "Raman and infrared", "gruneisen_parameter": 1.6, "slope_cm-1_per_GPa": 2.4, "kinetic_energy_and_motion": "Cl 79%, O 15%"}, {"frequency_cm-1": 167, "symmetry": "T", "allowed_in": "Raman and infrared", "gruneisen_parameter": 0.6, "slope_cm-1_per_GPa": 1.0, "kinetic_energy_and_motion": "O 72%, B 18%"}, {"frequency_cm-1": 179, "symmetry": "E", "allowed_in": "Raman", "gruneisen_parameter": 0.41, "slope_cm-1_per_GPa": 0.7, "kinetic_energy_and_motion": "O 69%, B 16%"}, {"frequency_cm-1": 183, "symmetry": "T", "allowed_in": "Raman and infrared", "gruneisen_parameter": 3.57, "slope_cm-1_per_GPa": 6.1, "kinetic_energy_and_motion": "O 35%, Cl 29%, B 21%"}, {"frequency_cm-1": 196, "symmetry": "T", "allowed_in": "Raman and infrared", "gruneisen_parameter": 3.66, "slope_cm-1_per_GPa": 6.7, "kinetic_energy_and_motion": "O 48%, B 25%"}, {"frequency_cm-1": 199, "symmetry": "T", "allowed_in": "Raman and infrared", "gruneisen_parameter": 0.65, "slope_cm-1_per_GPa": 1.2, "kinetic_energy_and_motion": "O 74%, Li 17%"}, {"frequency_cm-1": 227, "symmetry": "T", "allowed_in": "Raman and infrared", "gruneisen_parameter": 4.2, "slope_cm-1_per_GPa": 8.9, "kinetic_energy_and_motion": "Li 78%, O 17%"}, {"frequency_cm-1": 257, "symmetry": "T", "allowed_in": "Raman and infrared", "gruneisen_parameter": 3.33, "slope_cm-1_per_GPa": 8.0, "kinetic_energy_and_motion": "Li 88%"}, {"frequency_cm-1": 276, "symmetry": "E", "allowed_in": "Raman", "gruneisen_parameter": 1.74, "slope_cm-1_per_GPa": 4.5, "kinetic_energy_and_motion": "Li 83%"}, {"frequency_cm-1": 278, "symmetry": "T", "allowed_in": "Raman and infrared", "gruneisen_parameter": 2.1, "slope_cm-1_per_GPa": 5.5, "kinetic_energy_and_motion": "Li 72%, O 20%"}, {"frequency_cm-1": 317, "symmetry": "A", "allowed_in": "Raman", "gruneisen_parameter": 0.72, "slope_cm-1_per_GPa": 2.1, "kinetic_energy_and_motion": "O 79%, B 20%"}, {"frequency_cm-1": 326, "symmetry": "T", "allowed_in": "Raman and infrared", "gruneisen_parameter": 1.59, "slope_cm-1_per_GPa": 4.8, "kinetic_energy_and_motion": "Li 67%, O 26%"}, {"frequency_cm-1": 329, "symmetry": "T", "allowed_in": "Raman and infrared", "gruneisen_parameter": 1.24, "slope_cm-1_per_GPa": 3.8, "kinetic_energy_and_motion": "O 54%, Li 39%"}, {"frequency_cm-1": 342, "symmetry": "T", "allowed_in": "Raman and infrared", "gruneisen_parameter": 1.06, "slope_cm-1_per_GPa": 3.4, "kinetic_energy_and_motion": "O 71%, Li 21%"}, {"frequency_cm-1": 360, "symmetry": "E", "allowed_in": "Raman", "gruneisen_parameter": 0.62, "slope_cm-1_per_GPa": 2.1, "kinetic_energy_and_motion": "Li 52%, O 40%"}, {"frequency_cm-1": 375, "symmetry": "A", "allowed_in": "Raman", "gruneisen_parameter": 1.19, "slope_cm-1_per_GPa": 4.2, "kinetic_energy_and_motion": "O 64%, Li 21%"}, {"frequency_cm-1": 378, "symmetry": "T", "allowed_in": "Raman and infrared", "gruneisen_parameter": 1.89, "slope_cm-1_per_GPa": 6.7, "kinetic_energy_and_motion": "Li 75%, O 19%"}, {"frequency_cm-1": 383, "symmetry": "T", "allowed_in": "Raman and infrared", "gruneisen_parameter": 1.65, "slope_cm-1_per_GPa": 5.9, "kinetic_energy_and_motion": "Li 50%, O 42%"}, {"frequency_cm-1": 385, "symmetry": "T", "allowed_in": "Raman and infrared", "gruneisen_parameter": 1.28, "slope_cm-1_per_GPa": 4.6, "kinetic_energy_and_motion": "O 54%, Li 36%"}, {"frequency_cm-1": 394, "symmetry": "A", "allowed_in": "Raman", "gruneisen_parameter": 1.51, "slope_cm-1_per_GPa": 5.6, "kinetic_energy_and_motion": "Li 95%"}, {"frequency_cm-1": 402, "symmetry": "T", "allowed_in": "Raman and infrared", "gruneisen_parameter": 1.54, "slope_cm-1_per_GPa": 5.8, "kinetic_energy_and_motion": "Li 61%, O 35%"}, {"frequency_cm-1": 410, "symmetry": "E", "allowed_in": "Raman", "gruneisen_parameter": 0.76, "slope_cm-1_per_GPa": 2.9, "kinetic_energy_and_motion": "O 59%, Li 39%"}, {"frequency_cm-1": 418, "symmetry": "T", "allowed_in": "Raman and infrared", "gruneisen_parameter": 1.45, "slope_cm-1_per_GPa": 5.7, "kinetic_energy_and_motion": "Li 58%, O 34%"}, {"frequency_cm-1": 446, "symmetry": "T", "allowed_in": "Raman and infrared", "gruneisen_parameter": 1.18, "slope_cm-1_per_GPa": 4.9, "kinetic_energy_and_motion": "O 46%, Li 29%, B 24%"}, {"frequency_cm-1": 476, "symmetry": "T", "allowed_in": "Raman and infrared", "gruneisen_parameter": 0.99, "slope_cm-1_per_GPa": 4.4, "kinetic_energy_and_motion": "O 79%"}, {"frequency_cm-1": 489, "symmetry": "T", "allowed_in": "Raman and infrared", "gruneisen_parameter": 1.0, "slope_cm-1_per_GPa": 4.6, "kinetic_energy_and_motion": "O 61%, B 22%, Li 17%"}, {"frequency_cm-1": 492, "symmetry": "E", "allowed_in": "Raman", "gruneisen_parameter": 0.8, "slope_cm-1_per_GPa": 3.7, "kinetic_energy_and_motion": "O 81%"}, {"frequency_cm-1": 492, "symmetry": "A", "allowed_in": "Raman", "gruneisen_parameter": 1.4, "slope_cm-1_per_GPa": 6.5, "kinetic_energy_and_motion": "Li 74%, O 19%"}, {"frequency_cm-1": 519, "symmetry": "T", "allowed_in": "Raman and infrared", "gruneisen_parameter": 1.1, "slope_cm-1_per_GPa": 5.3, "kinetic_energy_and_motion": "O 79%"}, {"frequency_cm-1": 542, "symmetry": "E", "allowed_in": "Raman", "gruneisen_parameter": 0.42, "slope_cm-1_per_GPa": 2.1, "kinetic_energy_and_motion": "O 80%, B 20%"}, {"frequency_cm-1": 547, "symmetry": "A", "allowed_in": "Raman", "gruneisen_parameter": 0.63, "slope_cm-1_per_GPa": 3.2, "kinetic_energy_and_motion": "O 79%, B 17%"}, {"frequency_cm-1": 566, "symmetry": "T", "allowed_in": "Raman and infrared", "gruneisen_parameter": 0.6, "slope_cm-1_per_GPa": 3.2, "kinetic_energy_and_motion": "O 83%"}, {"frequency_cm-1": 609, "symmetry": "A", "allowed_in": "Raman", "gruneisen_parameter": 0.78, "slope_cm-1_per_GPa": 4.4, "kinetic_energy_and_motion": "O 81%, B 18%"}, {"frequency_cm-1": 609, "symmetry": "T", "allowed_in": "Raman and infrared", "gruneisen_parameter": 0.51, "slope_cm-1_per_GPa": 2.9, "kinetic_energy_and_motion": "O 62%, B 31%"}, {"frequency_cm-1": 626, "symmetry": "T", "allowed_in": "Raman and infrared", "gruneisen_parameter": 0.38, "slope_cm-1_per_GPa": 2.2, "kinetic_energy_and_motion": "O 74%, B 26%"}, {"frequency_cm-1": 683, "symmetry": "T", "allowed_in": "Raman and infrared", "gruneisen_parameter": 0.36, "slope_cm-1_per_GPa": 2.3, "kinetic_energy_and_motion": "O 69%, B 31%"}, {"frequency_cm-1": 689, "symmetry": "T", "allowed_in": "Raman and infrared", "gruneisen_parameter": 0.05, "slope_cm-1_per_GPa": 0.3, "kinetic_energy_and_motion": "B 66%, O 34%"}, {"frequency_cm-1": 709, "symmetry": "E", "allowed_in": "Raman", "gruneisen_parameter": 0.46, "slope_cm-1_per_GPa": 3.0, "kinetic_energy_and_motion": "O 90%"}, {"frequency_cm-1": 748, "symmetry": "T", "allowed_in": "Raman and infrared", "gruneisen_parameter": 0.43, "slope_cm-1_per_GPa": 3.0, "kinetic_energy_and_motion": "O 74%, B 26%"}, {"frequency_cm-1": 755, "symmetry": "A", "allowed_in": "Raman", "gruneisen_parameter": 0.25, "slope_cm-1_per_GPa": 1.8, "kinetic_energy_and_motion": "B 54%, O 44%"}, {"frequency_cm-1": 788, "symmetry": "A", "allowed_in": "Raman", "gruneisen_parameter": 0.36, "slope_cm-1_per_GPa": 2.6, "kinetic_energy_and_motion": "O 63%, B 36%"}, {"frequency_cm-1": 788, "symmetry": "T", "allowed_in": "Raman and infrared", "gruneisen_parameter": 0.44, "slope_cm-1_per_GPa": 3.3, "kinetic_energy_and_motion": "O 86%"}, {"frequency_cm-1": 842, "symmetry": "E", "allowed_in": "Raman", "gruneisen_parameter": 0.55, "slope_cm-1_per_GPa": 4.3, "kinetic_energy_and_motion": "O 88%"}, {"frequency_cm-1": 886, "symmetry": "T", "allowed_in": "Raman and infrared", "gruneisen_parameter": 0.45, "slope_cm-1_per_GPa": 3.7, "kinetic_energy_and_motion": "O 71%, B 29%"}, {"frequency_cm-1": 906, "symmetry": "A", "allowed_in": "Raman", "gruneisen_parameter": 0.44, "slope_cm-1_per_GPa": 3.7, "kinetic_energy_and_motion": "B 58%, O 41%"}, {"frequency_cm-1": 932, "symmetry": "T", "allowed_in": "Raman and infrared", "gruneisen_parameter": 0.72, "slope_cm-1_per_GPa": 6.3, "kinetic_energy_and_motion": "B 62%, O 38%; stretches B–O"}, {"frequency_cm-1": 941, "symmetry": "T", "allowed_in": "Raman and infrared", "gruneisen_parameter": 0.72, "slope_cm-1_per_GPa": 6.3, "kinetic_energy_and_motion": "B 67%, O 33%; stretches B–O"}, {"frequency_cm-1": 960, "symmetry": "E", "allowed_in": "Raman", "gruneisen_parameter": 0.72, "slope_cm-1_per_GPa": 6.5, "kinetic_energy_and_motion": "B 64%, O 36%; stretches B–O"}, {"frequency_cm-1": 962, "symmetry": "T", "allowed_in": "Raman and infrared", "gruneisen_parameter": 0.55, "slope_cm-1_per_GPa": 5.0, "kinetic_energy_and_motion": "O 67%, B 33%; stretches B–O"}, {"frequency_cm-1": 985, "symmetry": "T", "allowed_in": "Raman and infrared", "gruneisen_parameter": 0.6, "slope_cm-1_per_GPa": 5.5, "kinetic_energy_and_motion": "O 54%, B 46%; stretches B–O"}, {"frequency_cm-1": 1046, "symmetry": "A", "allowed_in": "Raman", "gruneisen_parameter": 0.36, "slope_cm-1_per_GPa": 3.5, "kinetic_energy_and_motion": "O 81%, B 19%; stretches B–O"}, {"frequency_cm-1": 1063, "symmetry": "T", "allowed_in": "Raman and infrared", "gruneisen_parameter": 0.5, "slope_cm-1_per_GPa": 5.0, "kinetic_energy_and_motion": "B 63%, O 36%; stretches B–O"}, {"frequency_cm-1": 1100, "symmetry": "T", "allowed_in": "Raman and infrared", "gruneisen_parameter": 0.48, "slope_cm-1_per_GPa": 4.9, "kinetic_energy_and_motion": "B 52%, O 47%; stretches B–O"}, {"frequency_cm-1": 1143, "symmetry": "T", "allowed_in": "Raman and infrared", "gruneisen_parameter": 0.49, "slope_cm-1_per_GPa": 5.2, "kinetic_energy_and_motion": "B 76%, O 23%; stretches B–O"}, {"frequency_cm-1": 1173, "symmetry": "A", "allowed_in": "Raman", "gruneisen_parameter": 0.43, "slope_cm-1_per_GPa": 4.8, "kinetic_energy_and_motion": "B 53%, O 46%; stretches B–O"}, {"frequency_cm-1": 1194, "symmetry": "E", "allowed_in": "Raman", "gruneisen_parameter": 0.49, "slope_cm-1_per_GPa": 5.5, "kinetic_energy_and_motion": "B 84%, O 15%; stretches B–O"}, {"frequency_cm-1": 1224, "symmetry": "T", "allowed_in": "Raman and infrared", "gruneisen_parameter": 0.49, "slope_cm-1_per_GPa": 5.6, "kinetic_energy_and_motion": "B 78%, O 22%; stretches B–O"}, {"frequency_cm-1": 1330, "symmetry": "T", "allowed_in": "Raman and infrared", "gruneisen_parameter": 0.58, "slope_cm-1_per_GPa": 7.2, "kinetic_energy_and_motion": "B 74%, O 25%; stretches B–O"}, {"frequency_cm-1": 1384, "symmetry": "E", "allowed_in": "Raman", "gruneisen_parameter": 0.49, "slope_cm-1_per_GPa": 6.3, "kinetic_energy_and_motion": "B 70%, O 30%; stretches B–O"}, {"frequency_cm-1": 1392, "symmetry": "T", "allowed_in": "Raman and infrared", "gruneisen_parameter": 0.52, "slope_cm-1_per_GPa": 6.7, "kinetic_energy_and_motion": "B 72%, O 28%; stretches B–O"}], "bulk_modulus_GPa": 107}, "ground_state": {"method": "r²SCAN", "program": "dft", "energy_above_hull_meV_per_atom": 0, "magnetic_order": "none"}, "notes_on_the_results": {"notes": ["A separate calculation of its harmonic spectrum, by frozen waves, found no imaginary mode at its own wavevectors."]}, "run_times": {"this_property": ["r²SCAN relaxation in a fixed cell, 3 runs (51 atoms, 5×5×5 k-mesh): from 18 s (2 steps) to 34 s (5 steps) on 16 vCPUs (AMD EPYC), summing to 83 s.", "r²SCAN DFPT Γ-point phonons with their ground state, 3 runs (51 atoms, 3×3×3 k-mesh): 2.2 to 4.4 min each on 16 vCPUs (Intel Xeon), summing to 10 min.", "Together these used 3.2 vCPU-hours."]}}